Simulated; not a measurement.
{"formula": "Rb2LaNpTe4", "space_group": "P2/m", "property": "refractive index and optical absorption", "method": {"name": "r²SCAN+rVV10 by independent particles, moved to HSE06's gap, without excitons, local fields, phonons or spin–orbit coupling", "program": "dft", "known_error": "We have no test on magnets, and in our tests on 54 other crystals with direct gaps over 1.2 eV, it missed the refractive index measured below the gap by 3% on average."}, "notes": ["Spin–orbit coupling, which is left out, splits a partly filled f shell, and may change the gap and this spectrum markedly.", "The onsets share the error of HSE06's gap. We have no test on such magnets, and in our tests on four magnetic dioxides of actinides HSE06 missed the measured gap by 0.3 eV on average.", "The remaining notes are on the crystal's structure and ground state.", "A partly filled 5f shell has several states in r²SCAN, and a calculation can end in one that is up to 0.1 eV per atom above the lowest, with another gap and another ranking of the magnetic orders.", "The ground state's moments on neptunium are the spins alone, without the orbital moments that spin–orbit coupling brings. The real moments on neptunium, and their order, may be quite different, or they may vanish.", "With moments on an open 5f shell, the gap in r²SCAN+rVV10 was typically one to two thirds of HSE06's in our tests, both without spin–orbit coupling, which may narrow them.", "With spin–orbit coupling a gap in r²SCAN+rVV10 is usually too narrow, so it needn't be nearer the real one than the gap without.", "r²SCAN+rVV10 can choose the wrong magnetic order, or give one to a crystal that really has none."], "caution": "Some of these results are doubtful; see the notes after them.", "structure": {"cell": {"a": 8.088, "b": 4.657, "c": 8.837, "beta": 107.62}, "sites": [["Rb", "1a", 0, 0, 0], ["Rb", "1e", 0.5, 0.5, 0], ["La", "1f", 0, 0.5, 0.5], ["Np", "1g", 0.5, 0, 0.5], ["Te", "2m", 0.2409, 0, 0.7091], ["Te", "2n", 0.268, 0.5, 0.2925]], "relaxed_in": "r²SCAN+rVV10", "starting_structure": "a calculated one from the Alexandria database"}, "values": {"refractive_index_at_long_wavelengths": 2.43, "electronic_permittivity": 5.91, "refractive_index_at_589_nm": 2.82, "refractive_index_at_589_nm_by_polarisation": {"perpendicular to the ab plane": 2.52, "along b": 2.8, "along a": 3.1}, "birefringence_at_long_wavelengths": 0.219, "birefringence_at_589_nm": 0.582, "abbe_number": null, "onset_of_direct_absorption_at_1_per_μm_eV": 2.17, "onset_above_band_gap_eV": 0.19, "onset_of_direct_absorption_at_10_per_μm_eV": 2.53, "direct_absorption_at_589_nm_per_μm": 0.3, "efficiency_of_an_ideal_solar_cell_0.5_μm_thick_by_direct_absorption_percent": 18.0}, "ground_state": {"method": "r²SCAN+rVV10", "program": "dft", "energy_above_hull_meV_per_atom": 2, "magnetic_order": "antiferromagnetic"}, "notes_on_the_results": {"notes": ["Every transition is moved up by 0.60 eV, which makes the least direct gap 1.98 eV, as in HSE06. That is also its band gap, to within 0.02 eV.", "The transition across r²SCAN+rVV10's least direct gap is weak: its Kane energy 2|p|²/m is 0.02 eV, as a mean over polarisations. The first transition at that point whose mean Kane energy is 1 eV or more lies 1.13 eV higher.", "Some polarisation reaches 1 per μm at 2.12 eV, and at 2.27 eV all of them do, a spread of 0.14 eV. The first polarisation lies at 4° from a and the last perpendicular to the ab plane, 87° apart.", "Up to 9 eV, the mean ε₂, smoothed by 0.1 eV, has peaks of 6.1 at 3.6 eV, 6.4 at 4.1 eV and 8.0 at 6.0 eV.", "Light of 589 nm lies above the direct gap, so the index there is the real part of a complex one, which we haven't tested and which can change fast with the wavelength. The mean index rises by 0.2230 from 656 to 486 nm, for an Abbe number of 8.2, which doesn't count, since the crystal absorbs at or near those wavelengths.", "Sunlight (AM1.5G) offers 15.2 mA/cm² above the band gap of 1.97 eV, of which a film 500 nm thick on a mirror, with no reflection at its front, absorbs 11.7. With only the radiative loss of a perfect absorber with that gap, a film's efficiency would be 18.0%.", "In a magnet one shift for all transitions is crude, and those within an ion's own shell, which colour many such crystals, are missing. With Np, spin–orbit coupling could lower the edge by anything from almost nothing to about 1.2 eV, and no value from this spectrum is corrected for that. If p, d or f levels of Np and Te form a band edge, spin–orbit coupling mixes them, which can brighten a weak or forbidden transition, though not one that parity forbids, and can shrink the spread between polarisations. r²SCAN+rVV10 misplaces the f levels of La and Np, so the transitions from or to them are unreliable."]}, "run_times": {"this_property": ["HSE06 single point with band energies (16 atoms, 12 k-points, bands at 7 k-points, spin-polarised): 29 min on 16 vCPUs (Intel Xeon).", "HSE06 single point with band energies (16 atoms, 12 k-points, bands at 7 k-points, spin-polarised): 12 min on 32 vCPUs (Intel Xeon).", "PBEsol+U single point, 2 runs (16 atoms, 6 k-points, spin-polarised): 18 to 85 s each on 4 vCPUs (Intel Xeon).", "PBEsol+U single point (16 atoms, 6 k-points, spin-polarised): 96 s on 16 vCPUs (Intel Xeon).", "PBEsol+U search for the lowest filling of the orbitals (16 atoms, 6 k-points, spin-polarised, light settings): 3.9 min on 4 vCPUs (Intel Xeon).", "r²SCAN+rVV10 single point with independent-particle optics, 2 runs (16 atoms, 60 k-points, spin-polarised): 2.5 min (1 k-point for the optics, 77 empty bands) and 43 min (154 empty bands, k·p interpolation between the k-points) on 16 vCPUs (Intel Xeon).", "Together these used 27 vCPU-hours."]}}